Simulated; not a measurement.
{"series": "Ions by the loss of F from SiFCl2X, in the gas", "what_changes": "the ligand X", "about": "These values are gathered from the members' own records, and the series may have further members that aren't given here. A pair of members is compared in the methods that have both. The methods disagree on it if two put it in opposite orders, each by more than any stated margin, and it's otherwise too close to tell if one is within that margin. Signs are counted likewise. A percentage is null where the mean size is within the margin. Agreement between methods doesn't show that they're right.", "quantities": [{"quantity": "the threshold at 0 K of dissociative attachment, with the electron on what is lost, in eV", "methods_and_checks": ["A threshold is the least energy that an electron has to bring for the parts at rest, with no barrier or resonance calculated, and a negative one means that the step gives out energy. Single points in PySCF, in a triple-zeta basis with diffuse functions (quadruple zeta for CCSD(T)), on ωB97X-D3(BJ) structures, with a shared spin–orbit shift and, unless the value is vertical, zero-point energy. A member may never have been made. Each ion has the lowest form that any start reached. Other isomers weren't searched for, and may lie lower. Thresholds of attachment aren't checked against measurements."], "members": [{"member": "e⁻ + SiHFCl2 → SiHCl2 + F⁻ (X = H)", "ωB97M-V": 3.33, "PBE0-D3(BJ)": 3.15, "r²SCAN-D4": 3.19, "B2GP-PLYP-D3(BJ)": 3.23, "CCSD(T)": 3.35}, {"member": "e⁻ + SiFCl2Br → SiCl2Br + F⁻ (X = Br)", "ωB97M-V": 3.23, "PBE0-D3(BJ)": 3.03, "r²SCAN-D4": 3.07, "B2GP-PLYP-D3(BJ)": 3.1, "CCSD(T)": 3.25}, {"member": "e⁻ + SiFCl2I → SiCl2I + F⁻ (X = I)", "ωB97M-V": 3.14, "PBE0-D3(BJ)": 2.95, "r²SCAN-D4": 2.98, "B2GP-PLYP-D3(BJ)": 3.01, "CCSD(T)": 3.15}], "agreement": {"margin": 0.05, "all methods": {"on_each_member's_sign": {"agree": 3, "disagree": 0}, "on_each_pair's_order": {"agree": 3, "disagree": 0}}, "PBE0-D3(BJ) against ωB97M-V": {"on_each_member's_sign": {"agree": 3, "disagree": 0}, "on_each_pair's_order": {"agree": 3, "disagree": 0}, "mean_difference": -0.19, "mean_absolute_difference_as_percent_of_the_mean_size": 5.9, "mean_absolute_difference_in_changes_between_members_as_percent_of_their_mean_size": 10.5}, "r²SCAN-D4 against ωB97M-V": {"on_each_member's_sign": {"agree": 3, "disagree": 0}, "on_each_pair's_order": {"agree": 3, "disagree": 0}, "mean_difference": -0.153, "mean_absolute_difference_as_percent_of_the_mean_size": 4.7, "mean_absolute_difference_in_changes_between_members_as_percent_of_their_mean_size": 10.5}, "B2GP-PLYP-D3(BJ) against ωB97M-V": {"on_each_member's_sign": {"agree": 3, "disagree": 0}, "on_each_pair's_order": {"agree": 3, "disagree": 0}, "mean_difference": -0.12, "mean_absolute_difference_as_percent_of_the_mean_size": 3.7, "mean_absolute_difference_in_changes_between_members_as_percent_of_their_mean_size": 15.8}, "CCSD(T) against ωB97M-V": {"on_each_member's_sign": {"agree": 3, "disagree": 0}, "on_each_pair's_order": {"agree": 3, "disagree": 0}, "mean_difference": 0.0167, "mean_absolute_difference_as_percent_of_the_mean_size": 0.5, "mean_absolute_difference_in_changes_between_members_as_percent_of_their_mean_size": 5.3}}}, {"quantity": "the threshold at 0 K of dissociative ionisation, in eV", "methods_and_checks": ["A threshold is the least energy that an electron has to bring for the parts at rest, with no barrier or resonance calculated, and a negative one means that the step gives out energy. Single points in PySCF, in a triple-zeta basis with diffuse functions (quadruple zeta for CCSD(T)), on ωB97X-D3(BJ) structures, with a shared spin–orbit shift and, unless the value is vertical, zero-point energy. A member may never have been made. Each ion has the lowest form that any start reached. Other isomers weren't searched for, and may lie lower. The check that follows covers only the members that are marked as within it. On 16 measured thresholds of dissociative ionisation (of halomethanes, three hydrides and three carbonyls), ωB97M-V is off by a mean of 0.25 eV (2.1%), which passes the limit of 3% that was set beforehand, as do its trends."], "members": [{"member": "e⁻ + SiHFCl2 → SiHCl2⁺ + F + 2 e⁻ (X = H)", "ωB97M-V": 14.35, "PBE0-D3(BJ)": 14.26, "r²SCAN-D4": 14.4, "B2GP-PLYP-D3(BJ)": 14.34, "CCSD(T)": 14.47}, {"member": "e⁻ + SiFCl2Br → SiCl2Br⁺ + F + 2 e⁻ (X = Br)", "ωB97M-V": 14.24, "PBE0-D3(BJ)": 14.11, "r²SCAN-D4": 14.24, "B2GP-PLYP-D3(BJ)": 14.19, "CCSD(T)": 14.34}, {"member": "e⁻ + SiFCl2I → SiCl2I⁺ + F + 2 e⁻ (X = I)", "ωB97M-V": 14.01, "PBE0-D3(BJ)": 13.86, "r²SCAN-D4": 13.98, "B2GP-PLYP-D3(BJ)": 13.93, "CCSD(T)": 14.07}], "agreement": {"margin": 0.05, "all methods": {"on_each_member's_sign": {"agree": 3, "disagree": 0}, "on_each_pair's_order": {"agree": 3, "disagree": 0}}, "PBE0-D3(BJ) against ωB97M-V": {"on_each_member's_sign": {"agree": 3, "disagree": 0}, "on_each_pair's_order": {"agree": 3, "disagree": 0}, "mean_difference": -0.123, "mean_absolute_difference_as_percent_of_the_mean_size": 0.9, "mean_absolute_difference_in_changes_between_members_as_percent_of_their_mean_size": 17.6}, "r²SCAN-D4 against ωB97M-V": {"on_each_member's_sign": {"agree": 3, "disagree": 0}, "on_each_pair's_order": {"agree": 3, "disagree": 0}, "mean_difference": 0.00667, "mean_absolute_difference_as_percent_of_the_mean_size": 0.2, "mean_absolute_difference_in_changes_between_members_as_percent_of_their_mean_size": 23.5}, "B2GP-PLYP-D3(BJ) against ωB97M-V": {"on_each_member's_sign": {"agree": 3, "disagree": 0}, "on_each_pair's_order": {"agree": 3, "disagree": 0}, "mean_difference": -0.0467, "mean_absolute_difference_as_percent_of_the_mean_size": 0.3, "mean_absolute_difference_in_changes_between_members_as_percent_of_their_mean_size": 20.6}, "CCSD(T) against ωB97M-V": {"on_each_member's_sign": {"agree": 3, "disagree": 0}, "on_each_pair's_order": {"agree": 3, "disagree": 0}, "mean_difference": 0.0933, "mean_absolute_difference_as_percent_of_the_mean_size": 0.7, "mean_absolute_difference_in_changes_between_members_as_percent_of_their_mean_size": 17.6}}}, {"quantity": "the threshold at 0 K of dissociative attachment, with the electron on what remains, in eV", "methods_and_checks": ["A threshold is the least energy that an electron has to bring for the parts at rest, with no barrier or resonance calculated, and a negative one means that the step gives out energy. Single points in PySCF, in a triple-zeta basis with diffuse functions (quadruple zeta for CCSD(T)), on ωB97X-D3(BJ) structures, with a shared spin–orbit shift and, unless the value is vertical, zero-point energy. A member may never have been made. Each ion has the lowest form that any start reached. Other isomers weren't searched for, and may lie lower. Thresholds of attachment aren't checked against measurements."], "members": [{"member": "e⁻ + SiHFCl2 → SiHCl2⁻ + F (X = H)", "ωB97M-V": 4.24, "PBE0-D3(BJ)": 4.15, "r²SCAN-D4": 4.34, "B2GP-PLYP-D3(BJ)": 4.33, "CCSD(T)": 4.35}, {"member": "e⁻ + SiFCl2Br → SiCl2Br⁻ + F (X = Br)", "ωB97M-V": 3.47, "PBE0-D3(BJ)": 3.39, "r²SCAN-D4": 3.59, "B2GP-PLYP-D3(BJ)": 3.54, "CCSD(T)": 3.6}, {"member": "e⁻ + SiFCl2I → SiCl2I⁻ + F (X = I)", "ωB97M-V": 3.31, "PBE0-D3(BJ)": 3.23, "r²SCAN-D4": 3.42, "B2GP-PLYP-D3(BJ)": 3.38, "CCSD(T)": 3.44}], "agreement": {"margin": 0.05, "all methods": {"on_each_member's_sign": {"agree": 3, "disagree": 0}, "on_each_pair's_order": {"agree": 3, "disagree": 0}}, "PBE0-D3(BJ) against ωB97M-V": {"on_each_member's_sign": {"agree": 3, "disagree": 0}, "on_each_pair's_order": {"agree": 3, "disagree": 0}, "mean_difference": -0.0833, "mean_absolute_difference_as_percent_of_the_mean_size": 2.3, "mean_absolute_difference_in_changes_between_members_as_percent_of_their_mean_size": 1.1}, "r²SCAN-D4 against ωB97M-V": {"on_each_member's_sign": {"agree": 3, "disagree": 0}, "on_each_pair's_order": {"agree": 3, "disagree": 0}, "mean_difference": 0.11, "mean_absolute_difference_as_percent_of_the_mean_size": 3.0, "mean_absolute_difference_in_changes_between_members_as_percent_of_their_mean_size": 2.2}, "B2GP-PLYP-D3(BJ) against ωB97M-V": {"on_each_member's_sign": {"agree": 3, "disagree": 0}, "on_each_pair's_order": {"agree": 3, "disagree": 0}, "mean_difference": 0.0767, "mean_absolute_difference_as_percent_of_the_mean_size": 2.1, "mean_absolute_difference_in_changes_between_members_as_percent_of_their_mean_size": 2.2}, "CCSD(T) against ωB97M-V": {"on_each_member's_sign": {"agree": 3, "disagree": 0}, "on_each_pair's_order": {"agree": 3, "disagree": 0}, "mean_difference": 0.123, "mean_absolute_difference_as_percent_of_the_mean_size": 3.4, "mean_absolute_difference_in_changes_between_members_as_percent_of_their_mean_size": 2.2}}}]}